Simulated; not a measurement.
{"formula": "Na2La(CO3)(PO4)", "space_group": "P2_1/m", "property": "orbital make-up of the electronic states", "method": {"name": "r²SCAN, with Löwdin's projections of the states", "program": "our DFT code", "known_error": "In our tests on 61 crystals, our DFT code and VASP agreed within 0.05 eV on a centre and 1 point on a share nine times in ten, but another choice of orbitals often changes a share by 10 to 60% of itself, and typically moves a centre by 0.1 eV, or by 0.3 for an early metal's d and 0.7 for a metal's p."}, "notes": ["Our DFT code projects the states on free atoms' orbitals, made orthogonal by Löwdin's method, and our own script averages over energy, so counts and shares are approximate.", "A shell's centre is the mean energy of the middle 80% of its filled states, over all its element's atoms, and its marks are the means around their 10% and 90% points. Its count includes its share of the bonds, so a formally empty shell has one too.", "What a shell has below the lowest energy that is counted, as in the 2s bands of N, O and F, is left out, so its count can be short.", "Energies are from the valence-band top, and states are counted down to −12 eV. A shell may have gaps between its marks, so its centre is a mean and needn't be a level. Weight in a distant band can pull a mark far out, and the centre too.", "The shares of the highest filled and the lowest empty state are means over any states that are degenerate with them. Those within 0.3 eV can differ, since a flatter band nearby can outweigh that state.", "The rest of the states lies in shells that aren't named, such as most elements' outer s, or in no orbital, as between the atoms. Most metals' empty p shells aren't projected on, so their neighbours' counts and shares take in part of that weight.", "The d shell of La is wide enough to take in part of the neighbours' states, so its weight in the filled states can be too high.", "The f shell of La is empty in the free atom, so its count is mixed in from other states, and its weight in the filled states depends much on the projection.", "r²SCAN puts the empty f levels of La too low, so their share of the lowest empty states can be too high.", "The remaining notes are on the crystal's structure and ground state.", "The gap in r²SCAN is typically 20 to 30% too narrow, by our tests."], "structure": {"cell": {"a": 5.199, "b": 7.08, "c": 9.427, "beta": 88.92}, "sites": [["Na", "4f", 0.2612, 0.0081, 0.1928], ["La", "2e", 0.2098, 0.25, 0.5909], ["C", "2e", 0.2277, 0.25, 0.8998], ["P", "2e", 0.7252, 0.25, 0.3983], ["O", "2e", 0.0088, 0.25, 0.8358], ["O", "2e", 0.246, 0.25, 0.0322], ["O", "2e", 0.4491, 0.25, 0.3448], ["O", "2e", 0.4318, 0.25, 0.8157], ["O", "2e", 0.7025, 0.25, 0.5641], ["O", "4f", 0.1167, 0.5751, 0.645]], "relaxed_in": "r²SCAN", "starting_structure": "a calculated one from the Materials Project"}, "values": {"filled_shells": {"La 5d": {"electrons_per_atom": 1.1, "centre_eV": -3.62, "lower_mark_eV": -6.3, "upper_mark_eV": -1.1}, "La 4f": {"electrons_per_atom": 0.2, "centre_eV": -2.36, "lower_mark_eV": -5.7, "upper_mark_eV": -0.5}, "C 2p": {"electrons_per_atom": 1.4, "centre_eV": -5.53, "lower_mark_eV": -6.0, "upper_mark_eV": -5.2}, "P 3p": {"electrons_per_atom": 1.0, "centre_eV": -5.41, "lower_mark_eV": -5.9, "upper_mark_eV": -4.3}, "O 2p": {"electrons_per_atom": 4.9, "centre_eV": -2.95, "lower_mark_eV": -6.2, "upper_mark_eV": -0.9}}, "shares_within_0.3_eV_of_the_valence_band_top_percent": {"O 2p": 94, "La 5d": 3, "La 4f": 1, "the rest": 1}, "shares_within_0.3_eV_of_the_conduction_band_bottom_percent": {"La 4f": 88, "La 5d": 6, "O 2p": 2, "P 3p": 1, "the rest": 4}, "shares_of_the_highest_filled_state_percent": {"O 2p": 93, "La 5d": 3, "La 4f": 1, "the rest": 2}, "shares_of_the_lowest_empty_state_percent": {"La 4f": 60, "La 5d": 4, "O 2p": 2, "P 3p": 1, "the rest": 33}}, "ground_state": {"method": "r²SCAN", "program": "our DFT code", "energy_above_hull_meV_per_atom": 57, "magnetic_order": "none"}, "run_times": {"this_property": ["Our DFT code, r²SCAN single point with density of states (24 atoms, 60 k-points, 528-point k-mesh for the density of states): 69 s on 16 vCPUs (Intel Xeon)."]}}